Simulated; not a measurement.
{"formula": "C7H3N3O4", "space_group": "Pbcn", "property": "Bader charges", "method": {"name": "r²SCAN+rVV10, with Bader's analysis of the density", "program": "our DFT code", "known_error": "In our tests on over 100 crystals, our DFT code's and VASP's mean charges of an element differed by 0.01 e in the median, and by about 0.3 e at most, in perchlorates, where our DFT code's match a calculation with all the electrons."}, "notes": ["Sites are numbered by element in the order of the structure's list, and are given only where an element's atoms differ by 0.05 e or more.", "A Bader charge is not an oxidation state: in a salt it's usually smaller, and in an alloy it also counts how the atoms share the space.", "Our own script averages the atoms' charges, and gives any maximum of the density on a bond between two like atoms of a non-metal or metalloid to those atoms.", "The remaining notes are on the crystal's structure and ground state.", "In a crystal of molecules, the gap in r²SCAN+rVV10 was typically 35 to 45% narrower than by G₀W₀ in our tests."], "structure": {"cell": {"a": 12.772, "b": 8.985, "c": 6.173}, "sites": [["C", "4c", 0, 0.0244, 0.25], ["C", "4c", 0, 0.5518, 0.25], ["C", "4c", 0, 0.8663, 0.25], ["C", "8d", 0.0916, 0.2168, 0.7191], ["C", "8d", 0.0931, 0.3707, 0.7237], ["H", "4c", 0, 0.4312, 0.25], ["H", "8d", 0.1668, 0.4277, 0.6991], ["O", "8d", 0.1864, 0.025, 0.5693], ["O", "8d", 0.2288, 0.2999, 0.2352], ["N", "4c", 0, 0.153, 0.25], ["N", "8d", 0.1905, 0.1415, 0.6721]], "relaxed_in": "r²SCAN+rVV10", "starting_structure": "a measured one from the Crystallography Open Database"}, "values": {"mean_charges_e": {"C": 0.26, "H": 0.16, "O": -0.47, "N": -0.14}, "charges_of_unlike_sites_e": {"C1": 1.0, "C2": 0.01, "C3": 0.17, "C4": 0.28, "C5": 0.04, "N1": -1.21, "N2": 0.4}, "mean_basin_volumes_Å3": {"C": 9.6, "H": 5.2, "O": 15.3, "N": 11.0}}, "ground_state": {"method": "r²SCAN+rVV10", "program": "our DFT code", "energy_above_hull_meV_per_atom": 638, "magnetic_order": "none"}, "notes_on_the_results": {"notes": ["The remaining notes are on the crystal's structure and ground state.", "Its volume ends 8% smaller than in the measured structure from which it began. The calculation leaves out thermal and zero-point expansion."]}, "run_times": {"this_property": ["Our DFT code, r²SCAN+rVV10 single point with Bader charges (68 atoms, 60 k-points): 33 s on 16 vCPUs (Intel Xeon)."]}}